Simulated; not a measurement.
{"formula": "PrFe4P12", "space_group": "Im-3", "property": "relaxed structure and ground state", "method": {"name": "BEEF-vdW", "program": "VASP 6.6.1", "in_general": "The crystal is relaxed with density functional theory in VASP, a plane-wave PAW code, using BEEF-vdW, a nonlocal van der Waals functional that was trained on molecules, solids and surfaces, with spin. DFT starts from a learned potential's guess (PET-MAD or PET-OMat) where that lies near the starting structure, and from the starting structure too where the guess goes far. A few collinear magnetic orders are tried wherever a moment survives, and the relaxation keeps the starting symmetry unless such an order lowers it. All this is at 0 K, for perfectly ordered crystals, without zero-point energy, spin–orbit coupling or a Hubbard U. VASP gives the energies, forces and stresses, and our own optimiser moves the atoms and the cell, with the stress corrected for the finite cutoff.", "caveats": ["Holding 4f in the core can leave false steps in formation energy against La and Lu, which keep it in the valence. We haven't measured them in BEEF-vdW. A frozen 4f shell overstates the lanthanides' contraction. In our r²SCAN tests against measured cells, insulators' volumes were typically 2% too large with Pr or Nd and 1 to 2% too small with Dy to Tm, against 0.5% too large with Y, La or Lu.", "Our PAW files hold the 4f electrons of Pr in the core, as those of a trivalent ion, so its 4f moments and levels are left out unless a method treats that shell by name."]}, "notes": ["Pr is calculated as trivalent, with its 4f electrons held in the core, so their moment and levels are left out.", "Holding 4f in the core can leave false steps in formation energy against La and Lu, which keep it in the valence. We haven't measured them in BEEF-vdW. A frozen 4f shell overstates the lanthanides' contraction. In our r²SCAN tests against measured cells, insulators' volumes were typically 2% too large with Pr or Nd and 1 to 2% too small with Dy to Tm, against 0.5% too large with Y, La or Lu."], "values": {"volume_Å3_per_atom": 14.11, "density_g_per_cm3": 5.09, "formation_energy_eV_per_atom": -0.534, "band_gap_eV": 0.0, "magnetic_order_without_4f_moments": "none"}, "structure": {"cell": {"a": 7.829}, "sites": [["Pr", "2a", 0, 0, 0], ["Fe", "8c", 0.25, 0.25, 0.25], ["P", "24g", 0, 0.1505, 0.3539]], "relaxed_in": "BEEF-vdW", "starting_structure": "a measured one from the Crystallography Open Database", "before_relaxation": {"space_group": "Im-3", "cell": {"a": 7.813}, "sites": [["Pr", "2a", 0, 0, 0], ["Fe", "8c", 0.25, 0.25, 0.25], ["P", "24g", 0, 0.1508, 0.3521]]}}, "measured": ["Measured at an unlisted temperature: a = 7.813 Å (Journal of Alloys and Compounds 323, 516, 2001; COD 1526596). The relaxed volume is 0.6% larger. In the measured cell, the relaxed fractional coordinates put every atom within 0.02 Å of its measured place."], "notes_on_the_results": {"notes": ["Relaxed PrFe₄P₁₂: space group Im-3, 17 atoms in the primitive cell, 14.11 Å³ per atom, 5.09 g/cm³", "Neighbours: Pr has 12 P at 3.01 Å and 8 Fe at 3.39 Å [distorted PrP₁₂ icosahedron]. Fe has 6 P at 2.26 Å and 2 Pr at 3.39 Å [FeP₆ octahedron, angles 82 to 98°]. P has 2 Fe at 2.26 Å, 2 P at 2.29 and 2.36 Å and 1 Pr at 3.01 Å. The shortest Fe–Fe distance is 3.91 Å.", "Formation energy: −0.534 eV per atom, from double hcp Pr (space group P6_3/mmc), ferromagnetic bcc Fe (space group Im-3m) and black P (space group Cmce; measured enthalpies start from red P or else from white P, which lies higher).", "Magnetism: no moments. No lower state came from starting with parallel or opposed spins. Pr's 4f moment is left out, since its 4f electrons are held in the core.", "Band gap (BEEF-vdW): none, so it is a metal. The density of states at the Fermi level, averaged over about 0.1 eV, is 0.39 per eV per atom."]}, "run_times": {"this_calculation": ["VASP, BEEF-vdW single point, 9 runs: from 37 s (17 atoms, 5×5×5 k-mesh, light settings) to 8.0 min (34 atoms, 54 k-points, spin-polarised, light settings) on 32 vCPUs, summing to 27 min.", "The learned potential PET-OMat, finite-difference Hessian to precondition DFT's relaxation (17 atoms): 9 s on 4 vCPUs (AMD EPYC).", "VASP, BEEF-vdW relaxation (17 atoms, 5×5×5 k-mesh, 3 steps): 3.4 min on 32 vCPUs (AMD EPYC).", "VASP, BEEF-vdW single point with band energies (17 atoms, 6×6×6 k-mesh, bands at 35 k-points): 1.7 min on 32 vCPUs (Intel Xeon).", "Together these used 17 vCPU-hours."]}}